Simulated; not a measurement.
{"formula": "Zn2ScSbO6", "space_group": "R3", "property": "infrared spectrum", "method": {"name": "r²SCAN, from the harmonic vibrations at Γ and the Born charges", "program": "dft", "known_error": "In our tests of r²SCAN on 200 measured infrared and Raman lines of 41 crystals, half of the frequencies were within 1.6% and nine in ten within 7%, soft ones worst, but no intensity was compared with a measurement."}, "notes": ["By symmetry, the optical modes are 9A + 9E, seen in both Raman and infrared spectra.", "Only a few kinds of bond are examined in naming a mode's motion, so it may also stretch others.", "The lines are at their harmonic, transverse frequencies. Stability away from Γ wasn't calculated. Intensities are areas, averaged over directions and for a mole of the formula as it's written. A relative one has the largest as 100. Brackets give the direction of the field that is absorbed. Only the main shares of the kinetic energy are given.", "The values leave out spin–orbit coupling.", "The remaining notes are on the crystal's structure and ground state.", "The gap in r²SCAN is typically 20 to 30% too narrow, by our tests."], "values": {"infrared_active_lines": 18, "strongest_line_cm-1": 412, "its_intensity_km_per_mol": 2834, "total_intensity_km_per_mol": 8260, "highest_polar_longitudinal_frequency_cm-1": 732, "lines": [{"frequency_cm-1": 102, "symmetry": "A (∥ c)", "relative_intensity": 0, "raman_active": true, "kinetic_energy": "Zn 89%"}, {"frequency_cm-1": 120, "symmetry": "A (∥ c)", "relative_intensity": 14, "raman_active": true, "kinetic_energy": "Zn 65%, O 22%", "motion": "stretches Zn–O"}, {"frequency_cm-1": 150, "symmetry": "E (⊥ c)", "relative_intensity": 6, "raman_active": true, "kinetic_energy": "Zn 59%, O 38%", "motion": "stretches Zn–O"}, {"frequency_cm-1": 200, "symmetry": "E (⊥ c)", "relative_intensity": 4, "raman_active": true, "kinetic_energy": "Zn 56%, O 26%"}, {"frequency_cm-1": 241, "symmetry": "E (⊥ c)", "relative_intensity": 18, "raman_active": true, "kinetic_energy": "O 55%, Sc 20%, Sb 17%"}, {"frequency_cm-1": 260, "symmetry": "A (∥ c)", "relative_intensity": 41, "raman_active": true, "kinetic_energy": "O 50%, Sc 39%"}, {"frequency_cm-1": 267, "symmetry": "E (⊥ c)", "relative_intensity": 6, "raman_active": true, "kinetic_energy": "O 67%, Sc 15%, Zn 15%"}, {"frequency_cm-1": 319, "symmetry": "E (⊥ c)", "relative_intensity": 8, "raman_active": true, "kinetic_energy": "Sc 40%, Sb 21%, O 20%"}, {"frequency_cm-1": 337, "symmetry": "A (∥ c)", "relative_intensity": 1, "raman_active": true, "kinetic_energy": "Sc 36%, Sb 34%, O 23%"}, {"frequency_cm-1": 397, "symmetry": "A (∥ c)", "relative_intensity": 0, "raman_active": true, "kinetic_energy": "O 88%"}, {"frequency_cm-1": 412, "symmetry": "E (⊥ c)", "relative_intensity": 100, "raman_active": true, "kinetic_energy": "O 80%", "motion": "stretches Zn–O"}, {"frequency_cm-1": 456, "symmetry": "A (∥ c)", "relative_intensity": 0, "raman_active": true, "kinetic_energy": "O 100%", "motion": "stretches Zn–O"}, {"frequency_cm-1": 491, "symmetry": "E (⊥ c)", "relative_intensity": 21, "raman_active": true, "kinetic_energy": "O 95%", "motion": "stretches Zn–O"}, {"frequency_cm-1": 512, "symmetry": "A (∥ c)", "relative_intensity": 14, "raman_active": true, "kinetic_energy": "O 97%", "motion": "stretches Zn–O"}, {"frequency_cm-1": 556, "symmetry": "E (⊥ c)", "relative_intensity": 7, "raman_active": true, "kinetic_energy": "O 99%", "motion": "stretches Sb–O"}, {"frequency_cm-1": 605, "symmetry": "A (∥ c)", "relative_intensity": 24, "raman_active": true, "kinetic_energy": "O 94%", "motion": "stretches Sb–O"}, {"frequency_cm-1": 639, "symmetry": "E (⊥ c)", "relative_intensity": 26, "raman_active": true, "kinetic_energy": "O 96%", "motion": "stretches Sb–O"}, {"frequency_cm-1": 720, "symmetry": "A (∥ c)", "relative_intensity": 0, "raman_active": true, "kinetic_energy": "O 100%", "motion": "stretches Sb–O"}]}, "structure": {"cell": {"a": 5.23, "c": 14.038}, "sites": [["Zn", "3a", 0, 0, 0], ["Zn", "3a", 0, 0, 0.4947], ["Sc", "3a", 0, 0, 0.2173], ["Sb", "3a", 0, 0, 0.7124], ["O", "9b", 0.0327, 0.3396, 0.7845], ["O", "9b", 0.0414, 0.6777, 0.2891]], "relaxed_in": "r²SCAN", "starting_structure": "a calculated one, made by putting other elements into a structure from the Materials Project or the Crystallography Open Database and relaxing it with the learned potential PET-OMat"}, "ground_state": {"method": "r²SCAN", "program": "dft", "energy_above_hull_meV_per_atom": 8, "magnetic_order": "none"}, "notes_on_the_results": {"notes": ["The Born charges, as means over directions and each element's atoms, are 2.30 for Zn, 4.13 for Sc, 4.91 for Sb and −2.28 for O. A line's dipole needn't follow from the mean Born charges, since their principal values run from −3.13 to −1.62 for O."]}, "run_times": {"this_property": ["r²SCAN DFPT Γ-point phonons, permittivity and Born charges with their ground state (10 atoms, 98 k-points, further k-points of its own for the field's response): 25 s on 16 vCPUs (AMD EPYC)."]}}